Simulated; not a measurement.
{"formula": "Ni2CoFe3(PO4)6", "space_group": "R3", "property": "orbital make-up of the electronic states", "method": {"name": "r²SCAN+U (U = 2.4 eV on Ni, 2.3 eV on Co and 2.5 eV on Fe), with Löwdin's projections of the states", "program": "our DFT code", "known_error": "In our tests on eleven compounds of Cr to Ni, VASP's U, which acts on other orbitals than our DFT code's, gave the d states 1 to 9 points more of the valence edge, in one made the lowest empty state another band's, and moved the d states' centre up by up to 0.4 eV and the anion's p down by up to 0.6 in the five where those were compared, while another choice of orbitals often changes a share by 10 to 60% of itself."}, "notes": ["Our DFT code projects the states on free atoms' orbitals, made orthogonal by Löwdin's method, and our own script averages over energy, so counts and shares are approximate.", "A shell's centre is the mean energy of the middle 80% of its filled states, over all its element's atoms, and its marks are the means around their 10% and 90% points. Its count includes its share of the bonds, so a formally empty shell has one too.", "What a shell has below the lowest energy that is counted, as in the 2s bands of N, O and F, is left out, so its count can be short.", "Energies are from the Fermi level, and states are counted down to −12 eV. A shell may have gaps between its marks, so its centre is a mean and needn't be a level. Weight in a distant band can pull a mark far out, and the centre too.", "The U lowers the filled states of the shell that it acts on and raises the empty ones, so these figures depend on its size.", "Densities of states are of both spins, and are converged to about 5%, except beside narrow peaks and in dips. Those at the Fermi level are averaged over about 0.1 eV, so beside a steep edge they take in its tail.", "The rest of the states lies in shells that aren't named, such as most elements' outer s, or in no orbital, as between the atoms. Most metals' empty p shells aren't projected on, so their neighbours' counts and shares take in part of that weight.", "The remaining notes are on the crystal's structure and ground state.", "r²SCAN+U can choose the wrong magnetic order, or give one to a crystal that really has none."], "caution": "The crystal's structure or ground state is in some doubt; see the notes after the results.", "structure": {"cell": {"a": 8.534, "c": 20.332}, "sites": [["Ni", "3a", 0, 0, -0.0001], ["Ni", "3a", 0, 0, 0.4987], ["Co", "3a", 0, 0, 0.1426], ["Fe", "3a", 0, 0, 0.3543], ["Fe", "3a", 0, 0, 0.6428], ["Fe", "3a", 0, 0, 0.8553], ["P", "9b", 0.0001, 0.2958, 0.2481], ["P", "9b", 0, 0.7032, 0.7492], ["O", "9b", 0.0107, 0.2015, 0.3099], ["O", "9b", 0.0135, 0.8343, 0.4245], ["O", "9b", 0.0054, 0.8053, 0.8111], ["O", "9b", 0.0162, 0.1813, 0.9249], ["O", "9b", 0.1405, 0.675, 0.3542], ["O", "9b", 0.1408, 0.4648, 0.8527], ["O", "9b", 0.1678, 0.4861, 0.239], ["O", "9b", 0.1682, 0.6816, 0.7405]], "relaxed_in": "r²SCAN+U (U = 2.4 eV on Ni, 2.3 eV on Co and 2.5 eV on Fe)", "starting_structure": "a calculated one from the Alexandria database"}, "values": {"filled_shells": {"Ni 3d": {"electrons_per_atom": 8.1, "centre_eV": -2.77, "lower_mark_eV": -5.3, "upper_mark_eV": -1.4}, "Co 3d": {"electrons_per_atom": 6.7, "centre_eV": -4.7, "lower_mark_eV": -7.4, "upper_mark_eV": -1.1}, "Fe 3d": {"electrons_per_atom": 5.6, "centre_eV": -5.72, "lower_mark_eV": -7.8, "upper_mark_eV": -1.8}, "P 3p": {"electrons_per_atom": 1.0, "centre_eV": -5.11, "lower_mark_eV": -7.2, "upper_mark_eV": -2.4}, "O 2p": {"electrons_per_atom": 5.1, "centre_eV": -2.97, "lower_mark_eV": -7.0, "upper_mark_eV": -0.5}}, "states_at_the_fermi_level_per_eV_per_atom": 0.4, "mean_states_per_eV_per_atom_in_ranges_from_the_fermi_level": {"−1.5 to 0 eV": 0.77, "−0.3 to 0 eV": 0.48, "0 to 0.3 eV": 0.19, "0 to 1.5 eV": 0.037}, "shares_at_the_fermi_level_percent": {"O 2p": 89, "Fe 3d": 6, "Ni 3d": 2, "Co 3d": 2, "the rest": 2}, "states_at_the_fermi_level_per_eV_per_atom_of_its_element": {"Ni 3d": 0.13, "Co 3d": 0.25, "Fe 3d": 0.28, "P 3p": 0.006, "O 2p": 0.54}}, "ground_state": {"method": "r²SCAN+U", "program": "our DFT code", "energy_above_hull_meV_per_atom": 79, "magnetic_order": "ferromagnetic", "kind_of_order_is_decided_in_this_method": null}, "notes_on_the_results": {"notes": ["Within 1.5 eV of the Fermi level the density of states, per eV and atom and averaged over about 0.1 eV, is highest (1.31) at −0.60 eV. It stays above half of that from −0.83 to −0.28 eV. Unaveraged, it is under 0.002, as in a gap or a very light band, from about +0.23 to +1.48 eV.", "The remaining notes are on the crystal's structure and ground state.", "The electrons with a U may settle in several states, and this is the lowest that a search found in this cell.", "The ground state's Fermi level lies about 0.2 eV below a gap of about 1.3 eV, with 2 holes between them for every 36 atoms.", "The crystal comes out as a metal with its U, which suits insulators: a U favours moments, and an order of charges or orbitals that would open a gap can be missed.", "In r²SCAN+U, a start with all its Co switched from high to low spin relaxes to about 178 meV per switched Co above the ground state. Any remaining spins were started parallel, so that figure includes whatever that costs against their best order. The balance between spin states depends strongly on the U, so the real crystal may be in another."]}, "run_times": {"this_property": ["Our DFT code, r²SCAN+U single point with density of states (36 atoms, 5×5×5 k-mesh, 10×10×10 k-mesh for the density of states, spin-polarised): 17 min on 16 vCPUs (AMD EPYC)."]}}